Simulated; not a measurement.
{"formula": "In4Se3", "space_group": "Pnnm", "property": "electronic permittivity and Born charges", "method": {"name": "HSE06 perturbation theory, with the ions held, on the structure from r²SCAN+rVV10", "program": "dft", "known_error": "In our tests of HSE06 on 19 crystals without moments, the electronic permittivity was typically 2% from the measured one, and at worst 35% too low."}, "notes": ["The structure's stability wasn't tested in HSE06."], "caution": "Some of these results are doubtful; see the notes after them.", "values": {"electronic_permittivity": null, "refractive_index": null, "principal_refractive_indices": null, "birefringence": null, "reflectance_below_the_gap": null, "electronic_polarisability_Å3_per_formula_unit": null, "electronic_permittivity_tensor": null, "born_charges_e": null}, "structure": {"cell": {"a": 12.369, "b": 15.302, "c": 4.099}, "sites": [["In", "4g", 0.0251, 0.1865, 0], ["In", "4g", 0.1048, 0.4253, 0], ["In", "4g", 0.1434, 0.0327, 0], ["In", "4g", 0.1607, 0.7099, 0], ["Se", "4g", 0.3432, 0.4241, 0], ["Se", "4g", 0.3484, 0.0957, 0], ["Se", "4g", 0.3609, 0.7704, 0]], "relaxed_in": "r²SCAN+rVV10", "starting_structure": "a calculated one from the Materials Project"}, "ground_state": {"method": "r²SCAN+rVV10", "program": "dft", "energy_above_hull_meV_per_atom": 9, "magnetic_order": "none"}, "notes_on_the_results": {"notes": ["The numbers that follow are only as calculated, and are too unsure to count as results. The response to a field didn't converge with the k-points of our usual mesh, and no finer one was run.", "Electronic permittivity ε∞, with the ions held: 11.16 along a, 12.55 along b and 9.46 along c, with a mean of 11.06. Well below the gap and above the vibrations, the mean gives a refractive index of 3.325, and the birefringence is 0.467.", "Born charges in e, as means over directions, with their range over an element's sites: In +2.12 to +2.67, Se −3.36 to −3.18.", "Where the gap without exact exchange is narrow or closed, as it is here, HSE06's electronic permittivity can be far off.", "The remaining notes are on the crystal's structure and ground state.", "In r²SCAN+rVV10, a gap as narrow as this crystal's is often half the real one, or less."]}, "run_times": {"this_property": ["HSE06 single point (28 atoms, 12 k-points): 87 s on 16 vCPUs (AMD EPYC).", "HSE06 DFPT permittivity and Born charges with their ground state (28 atoms, 12 k-points): 74 min on 32 vCPUs (AMD EPYC).", "Together these used 40 vCPU-hours."]}}